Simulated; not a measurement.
{"formula": "KEuFeH6", "space_group": "F-43m", "property": "Bader charges", "method": {"name": "r²SCAN, with Bader's analysis of the density", "program": "our DFT code", "known_error": "In our tests on over 100 crystals, our DFT code's and VASP's mean charges of an element differed by 0.01 e in the median, and by about 0.3 e at most, in perchlorates, where our DFT code's match a calculation with all the electrons."}, "notes": ["A Bader charge is not an oxidation state: in a salt it's usually smaller, and in an alloy it also counts how the atoms share the space.", "Our own script averages the atoms' charges, and gives any maximum of the density on a bond between two like atoms of a non-metal or metalloid to those atoms.", "The remaining notes are on the crystal's structure and ground state.", "r²SCAN can make the volume of a compound of divalent Eu 5% too small.", "r²SCAN puts europium's filled 4f states too high, so the real gap may be much wider than r²SCAN's.", "r²SCAN can choose the wrong magnetic order, or give one to a crystal that really has none.", "r²SCAN puts the magnetic metals Cr, Fe and Co too low in energy beside many of their compounds, so this crystal's energy above the hull may be too high."], "caution": "The crystal's structure or ground state is in some doubt; see the notes after the results.", "values": {"mean_charges_e": {"K": 0.76, "Eu": 1.59, "Fe": 0.62, "H": -0.5}, "mean_basin_volumes_Å3": {"K": 17.4, "Eu": 20.6, "Fe": 10.8, "H": 9.2}}, "structure": {"cell": {"a": 7.462}, "sites": [["K", "4a", 0, 0, 0], ["Eu", "4b", 0.5, 0.5, 0.5], ["Fe", "4c", 0.25, 0.25, 0.25], ["H", "24g", 0.0361, 0.25, 0.25]], "relaxed_in": "r²SCAN", "starting_structure": "a calculated one, made by putting other elements into a structure from the Materials Project or the Crystallography Open Database and relaxing it with the learned potential PET-OMat"}, "ground_state": {"method": "r²SCAN", "program": "our DFT code", "energy_above_hull_meV_per_atom": 23, "magnetic_order": "ferrimagnetic"}, "notes_on_the_results": {"notes": ["The remaining notes are on the crystal's structure and ground state.", "A distortion to a lower symmetry shifts atoms by up to 0.05 Å, which is averaged out in the structure that is given."]}, "run_times": {"this_property": ["Our DFT code, r²SCAN single point with Bader charges (18 atoms, 196 k-points, spin-polarised): 16 s on 16 vCPUs (AMD EPYC)."]}}